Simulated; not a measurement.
{"formula": "Li2Fe(SO4)2", "space_group": "P2_1/c", "property": "phonon spectrum", "method": {"name": "harmonic phonons by finite displacements in r²SCAN+U", "program": "The DFT code for the forces and phonopy 4.13 for the interpolation, with our own scripts for the force constants and sums", "known_error": "In our tests of r²SCAN on magnetic insulators, mostly with a U, the highest optical frequency at Γ, without any longitudinal shift, was typically 1% from the measured one and at worst 35% (17 crystals), and the entropy, which lacks the spins' part, up to 22% too low (4)."}, "notes": ["The force constants are from frozen waves at 8 distinct wavevectors, on a superlattice that is at least 10 Å across.", "The LO–TO splitting is from Born charges and ε∞ found by perturbation theory with PBEsol+U, on the crystal as relaxed in PBEsol+U, with a U of 3.5 eV on Fe, so the longitudinal modes and the highest frequency are less sure than the rest.", "The sums over the modes are given whether or not the crystal survives to each temperature, and leave out anharmonicity, thermal expansion and the spins' part.", "An instability between the calculated wavevectors could be missed, as could a weak one to a uniform strain.", "The Debye temperature is that of a Debye spectrum with the same mean frequency, and can lie far from the usual one, which rests on the sound waves.", "The dispersion's lines are in the reciprocal axes of the conventional cell, and run from Γ up to the wave that doubles the primitive cell. A point with * is interpolated, which is least sure for the lowest branches, and can make a real mode imaginary. At ζ = 0 the longitudinal modes have their shift for that direction.", "Wavevectors q are in the reciprocal axes of the conventional cell.", "The remaining notes are on the crystal's structure and ground state.", "In our tests on oxides, the gap in r²SCAN with a U missed measured ones by 0.5 eV on average, and was about as often too wide as too narrow.", "r²SCAN+U can choose the wrong magnetic order, or give one to a crystal that really has none."], "values": {"has_imaginary_modes": false, "highest_frequency_cm-1": 1248, "optical_frequencies_at_gamma_cm-1": [75, 109, 113, 113, 125, 129, 131, 136, 139, 142, 150, 151, 155, 173, 182, 185, 188, 194, 197, 205, 212, 216, 229, 229, 262, 267, 275, 315, 325, 328, 343, 358, 359, 364, 370, 420, 424, 447, 453, 455, 458, 463, 465, 474, 492, 493, 512, 600, 603, 606, 609, 627, 628, 629, 632, 649, 652, 654, 661, 1000, 1006, 1010, 1011, 1056, 1080, 1081, 1095, 1103, 1108, 1115, 1176, 1177, 1182, 1193, 1245], "frequencies_at_zone_boundary_cm-1": {"q = (1/2, 0, 0)": [49, 66, 107, 116, 118, 118, 121, 135, 135, 138, 146, 153, 159, 167, 169, 170, 173, 178, 185, 189, 192, 206, 218, 221, 228, 234, 237, 237, 248, 257, 318, 337, 338, 358, 360, 370, 384, 395, 419, 434, 445, 445, 458, 459, 467, 475, 485, 488, 489, 491, 602, 605, 605, 615, 619, 625, 634, 636, 642, 643, 653, 665, 1003, 1004, 1006, 1007, 1064, 1066, 1085, 1087, 1135, 1145, 1168, 1180, 1183, 1187, 1226, 1230], "q = (0, 1/2, 0)": [56, 56, 74, 74, 103, 103, 116, 116, 127, 127, 139, 139, 148, 148, 161, 161, 175, 175, 179, 179, 187, 187, 206, 206, 221, 221, 250, 250, 287, 287, 319, 319, 336, 336, 361, 361, 363, 363, 436, 436, 450, 450, 462, 462, 469, 469, 481, 481, 503, 503, 602, 602, 608, 608, 629, 629, 643, 643, 650, 650, 657, 657, 1008, 1008, 1011, 1011, 1068, 1068, 1098, 1098, 1111, 1111, 1163, 1163, 1191, 1191, 1228, 1228], "q = (0, 0, 1/2)": [59, 59, 80, 80, 97, 97, 124, 124, 127, 127, 136, 136, 145, 145, 149, 149, 163, 163, 185, 185, 194, 194, 204, 204, 223, 223, 256, 256, 279, 279, 319, 319, 340, 340, 366, 366, 389, 389, 420, 420, 453, 453, 459, 459, 464, 464, 481, 481, 505, 505, 603, 603, 606, 606, 628, 628, 639, 639, 653, 653, 657, 657, 1003, 1003, 1011, 1011, 1071, 1071, 1102, 1102, 1109, 1109, 1141, 1141, 1191, 1191, 1248, 1248], "q = (0, 1/2, 1/2)": [64, 64, 78, 78, 95, 95, 119, 119, 126, 126, 145, 145, 151, 151, 160, 160, 164, 164, 177, 177, 182, 182, 207, 207, 236, 236, 246, 246, 273, 273, 321, 321, 338, 338, 368, 368, 371, 371, 423, 423, 455, 455, 461, 461, 471, 471, 488, 488, 494, 494, 602, 602, 607, 607, 627, 627, 642, 642, 651, 651, 660, 660, 1007, 1007, 1009, 1009, 1082, 1082, 1100, 1100, 1109, 1109, 1138, 1138, 1198, 1198, 1236, 1236], "q = (1/2, 1/2, 0)": [81, 81, 94, 94, 113, 113, 121, 121, 130, 130, 145, 145, 165, 165, 173, 173, 176, 176, 200, 200, 211, 211, 220, 220, 224, 224, 238, 238, 248, 248, 325, 325, 358, 358, 361, 361, 391, 391, 416, 416, 444, 444, 456, 456, 465, 465, 489, 489, 498, 498, 602, 602, 609, 609, 624, 624, 632, 632, 648, 648, 657, 657, 1004, 1004, 1006, 1006, 1072, 1072, 1078, 1078, 1135, 1135, 1170, 1170, 1200, 1200, 1222, 1222], "q = (1/2, 0, 1/2)": [86, 86, 98, 98, 114, 114, 130, 130, 140, 140, 151, 151, 164, 164, 174, 174, 182, 182, 192, 192, 199, 199, 222, 222, 224, 224, 231, 231, 252, 252, 324, 324, 344, 344, 375, 375, 384, 384, 412, 412, 456, 456, 459, 459, 465, 465, 486, 486, 491, 491, 604, 604, 611, 611, 626, 626, 631, 631, 643, 643, 661, 661, 1002, 1002, 1008, 1008, 1075, 1075, 1079, 1079, 1144, 1144, 1169, 1169, 1195, 1195, 1222, 1222], "q = (1/2, 1/2, 1/2)": [93, 93, 93, 93, 112, 112, 121, 121, 142, 142, 153, 153, 162, 162, 172, 172, 183, 183, 188, 188, 200, 200, 218, 218, 225, 225, 241, 241, 254, 254, 329, 329, 339, 339, 378, 378, 381, 381, 412, 412, 447, 447, 455, 455, 465, 465, 493, 493, 494, 494, 606, 606, 607, 607, 623, 623, 632, 632, 652, 652, 654, 654, 1002, 1002, 1007, 1007, 1068, 1068, 1085, 1085, 1141, 1141, 1168, 1168, 1204, 1204, 1215, 1215]}, "dispersion_cm-1": {"(ζ, 0, 0)": {"ζ = 0": [0, 0, 0, 75, 109, 113, 113, 127, 129, 131, 136, 139, 142, 150, 151, 155, 173, 182, 185, 192, 194, 197, 205, 212, 225, 229, 234, 262, 275, 276, 315, 325, 328, 358, 359, 364, 370, 402, 420, 439, 447, 453, 455, 458, 463, 465, 474, 492, 493, 516, 600, 606, 608, 609, 627, 628, 630, 632, 649, 652, 654, 661, 1000, 1006, 1010, 1011, 1056, 1081, 1086, 1095, 1108, 1115, 1159, 1176, 1182, 1193, 1227, 1245], "ζ = 1/4*": [41, 63, 95, 106, 114, 120, 123, 124, 126, 136, 140, 142, 152, 157, 161, 164, 172, 174, 179, 185, 191, 193, 212, 222, 228, 228, 237, 248, 257, 259, 323, 329, 337, 358, 363, 368, 387, 390, 413, 434, 449, 456, 456, 461, 463, 464, 476, 480, 496, 504, 603, 604, 609, 610, 622, 628, 633, 635, 645, 649, 654, 665, 1001, 1004, 1009, 1009, 1063, 1076, 1083, 1098, 1120, 1128, 1163, 1176, 1182, 1190, 1229, 1235], "ζ = 1/2": [49, 66, 107, 116, 118, 118, 121, 135, 135, 138, 146, 153, 159, 167, 169, 170, 173, 178, 185, 189, 192, 206, 218, 221, 228, 234, 237, 237, 248, 257, 318, 337, 338, 358, 360, 370, 384, 395, 419, 434, 445, 445, 458, 459, 467, 475, 485, 488, 489, 491, 602, 605, 605, 615, 619, 625, 634, 636, 642, 643, 653, 665, 1003, 1004, 1006, 1007, 1064, 1066, 1085, 1087, 1135, 1145, 1168, 1180, 1183, 1187, 1226, 1230]}, "(0, ζ, 0)": {"ζ = 0": [0, 0, 0, 76, 109, 113, 113, 125, 129, 131, 136, 139, 143, 150, 155, 155, 175, 185, 187, 188, 194, 197, 205, 212, 216, 229, 232, 262, 267, 300, 315, 325, 329, 343, 358, 359, 364, 370, 424, 447, 451, 453, 457, 458, 463, 465, 474, 493, 501, 512, 600, 603, 606, 611, 627, 629, 632, 645, 649, 652, 654, 661, 1006, 1008, 1009, 1011, 1056, 1080, 1095, 1103, 1108, 1112, 1158, 1176, 1177, 1193, 1209, 1245], "ζ = 1/4*": [31, 39, 55, 72, 105, 108, 117, 120, 127, 127, 133, 145, 145, 153, 155, 162, 172, 179, 181, 185, 192, 200, 201, 210, 213, 228, 238, 259, 275, 297, 317, 323, 330, 341, 358, 361, 364, 367, 427, 445, 448, 452, 459, 461, 464, 470, 474, 490, 500, 510, 601, 603, 606, 610, 628, 629, 637, 644, 649, 651, 655, 659, 1007, 1009, 1009, 1011, 1060, 1076, 1096, 1101, 1110, 1111, 1159, 1169, 1185, 1193, 1215, 1240], "ζ = 1/2": [56, 56, 74, 74, 103, 103, 116, 116, 127, 127, 139, 139, 148, 148, 161, 161, 175, 175, 179, 179, 187, 187, 206, 206, 221, 221, 250, 250, 287, 287, 319, 319, 336, 336, 361, 361, 363, 363, 436, 436, 450, 450, 462, 462, 469, 469, 481, 481, 503, 503, 602, 602, 608, 608, 629, 629, 643, 643, 650, 650, 657, 657, 1008, 1008, 1011, 1011, 1068, 1068, 1098, 1098, 1111, 1111, 1163, 1163, 1191, 1191, 1228, 1228]}, "(0, 0, ζ)": {"ζ = 0": [0, 0, 0, 75, 111, 113, 113, 127, 129, 131, 136, 139, 142, 150, 151, 155, 173, 182, 185, 188, 194, 197, 205, 212, 220, 229, 230, 262, 275, 288, 315, 325, 328, 345, 359, 364, 370, 399, 420, 434, 447, 453, 455, 458, 463, 469, 474, 492, 493, 512, 600, 604, 606, 609, 627, 628, 632, 645, 649, 652, 654, 661, 1000, 1006, 1010, 1011, 1056, 1081, 1095, 1102, 1108, 1115, 1120, 1176, 1182, 1193, 1243, 1245], "ζ = 1/4*": [32, 42, 53, 72, 105, 111, 118, 121, 130, 133, 135, 139, 145, 145, 152, 155, 166, 169, 181, 190, 196, 198, 200, 210, 221, 226, 239, 264, 273, 286, 317, 322, 334, 344, 361, 365, 376, 397, 418, 428, 450, 454, 456, 460, 462, 468, 476, 487, 498, 511, 601, 604, 605, 608, 627, 628, 635, 642, 651, 653, 654, 660, 1001, 1005, 1011, 1011, 1061, 1079, 1097, 1104, 1106, 1114, 1126, 1161, 1188, 1192, 1245, 1247], "ζ = 1/2": [59, 59, 80, 80, 97, 97, 124, 124, 127, 127, 136, 136, 145, 145, 149, 149, 163, 163, 185, 185, 194, 194, 204, 204, 223, 223, 256, 256, 279, 279, 319, 319, 340, 340, 366, 366, 389, 389, 420, 420, 453, 453, 459, 459, 464, 464, 481, 481, 505, 505, 603, 603, 606, 606, 628, 628, 639, 639, 653, 653, 657, 657, 1003, 1003, 1011, 1011, 1071, 1071, 1102, 1102, 1109, 1109, 1141, 1141, 1191, 1191, 1248, 1248]}}, "density_of_states": {"bin_width_cm-1": 100, "percent_of_modes": [5, 23, 11, 10, 15, 1, 15, 0, 0, 0, 10, 8, 3]}, "mean_frequency_cm-1": 496, "mean_frequency_by_element_cm-1": {"Li": 382, "Fe": 190, "S": 693, "O": 513}, "debye_temperature_of_the_mean_frequency_K": 952, "widest_gap_cm-1": 334, "branch_groups": [{"branches": 30, "range_cm-1": [0, 300], "kinetic_energy_percent": {"O": 64, "Fe": 19, "S": 13}}, {"branches": 20, "range_cm-1": [315, 517], "kinetic_energy_percent": {"Li": 51, "O": 46}}, {"branches": 12, "range_cm-1": [600, 666], "kinetic_energy_percent": {"O": 74, "S": 22}}, {"branches": 4, "range_cm-1": [1000, 1011], "kinetic_energy_percent": {"O": 95}}, {"branches": 12, "range_cm-1": [1056, 1248], "kinetic_energy_percent": {"O": 58, "S": 42}}], "zero_point_energy_meV_per_atom": 92.2, "vibrational_free_energy_meV_per_atom": {"50 K": 92, "100 K": 91, "200 K": 83, "298 K": 69, "600 K": -5, "1000 K": -154}, "vibrational_entropy_J_per_K_mol_atoms": {"50 K": 1.0, "100 K": 4.1, "200 K": 10.8, "298 K": 16.6, "600 K": 29.9, "1000 K": 41.4}, "isochoric_heat_capacity_J_per_K_mol_atoms": {"50 K": 2.5, "100 K": 6.8, "200 K": 12.6, "298 K": 16.2, "600 K": 21.4, "1000 K": 23.5}, "isochoric_specific_heat_at_298_K_J_per_g_K": 0.806, "mean_on_site_force_constant_N_per_m": {"Li": 65, "Fe": 147, "S": 1263, "O": 371}, "rms_displacement_along_one_axis_at_298_K_Å": {"Li": 0.123, "Fe": 0.09, "S": 0.084, "O": 0.111}, "rms_displacement_along_one_axis_at_0_K_Å": {"Li": 0.086, "Fe": 0.045, "S": 0.042, "O": 0.062}, "rms_displacement_by_axis_at_298_K_Å": {"Li": {"a": 0.127, "b": 0.112, "c": 0.124}, "Fe": {"a": 0.091, "b": 0.084, "c": 0.093}, "S": {"a": 0.082, "b": 0.081, "c": 0.088}, "O": {"a": 0.114, "b": 0.105, "c": 0.114}}}, "structure": {"cell": {"a": 5.003, "b": 8.111, "c": 8.898, "beta": 121.82}, "sites": [["Li", "4e", 0.0076, 0.1327, 0.6029], ["Fe", "2a", 0, 0, 0], ["S", "4e", 0.3335, 0.6998, 0.2977], ["O", "4e", 0.1799, 0.5841, 0.1495], ["O", "4e", 0.1947, 0.6318, 0.7403], ["O", "4e", 0.2827, 0.6523, 0.4411], ["O", "4e", 0.3249, 0.205, 0.1329]], "relaxed_in": "r²SCAN+U (U = 2.5 eV on Fe)", "starting_structure": "a calculated one from the Materials Project"}, "ground_state": {"method": "r²SCAN+U", "program": "dft", "energy_above_hull_meV_per_atom": 2, "magnetic_order": "antiferromagnetic"}, "notes_on_the_results": {"notes": ["The optical frequencies at Γ are without the shift of the longitudinal modes, which takes none above the highest.", "The zone's boundary is listed only where a wave doubles the cell. The softest mode there has 59% of its kinetic energy on O, 22% on S and 13% on Fe, and moves the atoms mostly along c. O moves furthest.", "The forces are those of its calculated antiferromagnetic order at 0 K."]}, "run_times": {"this_property": ["r²SCAN+U single point, 186 runs (spin-polarised): from 28 s (26 atoms, 64 k-points) to 2.5 min (52 atoms, 32 k-points) on 16 vCPUs, summing to 4.8 h.", "PBEsol+U single point, 3 runs (26 atoms, spin-polarised): from 14 s (36 k-points) to 28 s (144 k-points) on 16 vCPUs (AMD EPYC), summing to 60 s.", "PBEsol+U search for the lowest filling of the orbitals (26 atoms, 12 k-points, spin-polarised, light settings): 75 s on 4 vCPUs (AMD EPYC).", "PBEsol+U relaxation (26 atoms, 36 k-points, spin-polarised, 7 steps): 24 s on 16 vCPUs (AMD EPYC).", "PBEsol+U single point with band energies, 2 runs (26 atoms, 144 k-points, spin-polarised): 25 s (bands at 74 k-points) and 29 s (bands at 169 k-points) on 16 vCPUs (AMD EPYC).", "PBEsol+U DFPT permittivity and Born charges with their ground state (26 atoms, 36 k-points, further k-points of its own for the field's response, spin-polarised): 2.2 min on 16 vCPUs (AMD EPYC).", "phonopy, phonon spectrum and thermal properties from given force constants (26 atoms): 7 s on 4 vCPUs (AMD EPYC).", "phonopy, phonon density of states from given force constants (26 atoms): 5 s on 4 vCPUs (AMD EPYC).", "phonopy, phonon dispersion from given force constants (26 atoms): 3 s on 4 vCPUs (AMD EPYC).", "Together these used 77 vCPU-hours."]}}